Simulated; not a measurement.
{"subject": "A step of wet etching: the B–N bond of B(NH₂)(OH)–NHB(NH₂)₂, attacked in water by F⁻, with 3 further water molecules", "context": "The cluster is a free molecule that stands for one site of boron nitride, with no lattice to hold it. The etchant is met in ammonium fluoride and buffered HF. Clusters and etchants are crossed systematically, so this needn't be a workable etch, and one step's rate isn't a film's etch rate.", "cluster_smiles": "NB(N)[NH:2][B:1](N)O", "etchant_smiles": "[F-:3]", "numbered_atoms": "1 is the centre, 2 leaves it, and 3 or an atom like it attacks. Protons on N, O, S and halogens are free to move, so the names are of the starting forms.", "total_charge": -1, "method": {"search": "A learned potential (OrbMol-v2), with a correction for the solvent that we fitted to DFT, searched at random for the complexes, intermediates and saddles, with protons passing directly or by way of the other molecules. It kept only paths on which the named etchant breaks the named bond, though a water may bind the centre too, and which leave the cluster's other bonds whole. So an attack by another of the molecules, on another bond or on a capping group may be faster. Most of that search ran on a quicker network that we taught to copy the potential, which then refined the lowest. All structures are closed shells, so no path by way of radicals, or of the solid's own electrons and holes, was searched.", "structures_and_vibrations": "B3LYP-D4 in PySCF, in a C-PCM continuum of water with SMD's radii (but at least 2 Å for metals), then converged the lowest candidates, followed each saddle downhill to both its ends by relaxations in short steps, and gave the vibrations, by differences of its forces. Its basis is def2-SVP on H to F, and def2-TZVP on heavier atoms without the main groups' f functions, with diffuse functions on N, chalcogens and halogens. Every structure, vibration and energy here is from DFT or beyond. ", "energies": "Final energies are single points by PySCF, in the def2-TZVPD basis with density fitting, in SMD's continuum of water at 25 °C, with SMD18's radii for Br and I and at least 2 Å for each metal. Elements past Kr have def2's scalar-relativistic core potentials, and there is no other relativity, no spin–orbit coupling and no counterpoise correction. The second continuum is C-PCM, with 1.2 times the van der Waals radii (1.32 Å for H, and at least 2.4 Å for metals) and no surface tensions. The values in a vacuum are on the same structures. There most ions with two or more negative charges don't bind their last electrons, which only the basis holds in. CCSD(T) is a composite estimate of its basis limit in a vacuum, with ωB97M-V's solvation energy added: Hartree–Fock in quadruple zeta, MP2's correlation extrapolated from triple and quadruple zeta (both by PySCF), and Psi4's DLPNO-CCSD(T) less its local MP2 in triple zeta, with its normal cut-offs, but for a tight one on pairs and looser ones on triples. The bases are jun-cc-pV(n+d)Z for H, B to F and Al to Cl, cc-pwCVnZ for the d block, and aug-cc-pwCVnZ less its highest diffuse shell for the heavier p block, with core potentials from Cu on. The d block's outer cores and the heavier p block's d shells are correlated, and other cores are frozen. On 14 small reactions of ours, the local approximation was 0.014 eV (0.6% of their mean size) from canonical CCSD(T) on average, and at most 0.04 eV (3%), and bound every complex a little too weakly.", "charges_and_bond_orders": "Charges, Wiberg's bond orders (both in intrinsic atomic orbitals) and frontier levels are ωB97M-V's in SMD. Atoms are numbered by their lines in that point's own structure, and angles are in degrees.", "free_energies": "A free energy adds to each method's energy the zero-point and thermal terms of a rigid rotor and harmonic oscillator, with Grimme's free-rotor entropy for soft modes, at 1 mol/L. Each state is the lowest arrangement that was found for it, with no symmetry number or entropy of conformers, so values are for one bond. Changes of conformer and of hydrogen bonds, the moves of protons away from an intermediate's centre or within the reactants' and products' complexes, and a metal's uptake of water are all taken to be fast.", "barriers_and_rates": "The barrier is the largest rise in free energy along the path, from the separate reactants, their complex, or any intermediate that is reached before that rise's top. B3LYP-D4, with estimated thermal terms, judges which minima off the path are so reached. But where such a minimum seemed deep enough to raise the barrier, and its way in lay within about 30 kJ/mol of that top, ωB97M-V at 25 °C settles it for all methods. Every method's barrier is along the path that is lowest by ωB97M-V, which needn't be its own lowest. Rates are Eyring's, with no tunnelling or recrossing. The continuum is that of pure water at 25 °C at every temperature, which is a rough stand-in for a hot or concentrated bath, and its own entropy is counted in the energy. Bringing molecules together costs a gas's entropy here, so a barrier from the separate reactants probably grows too fast with temperature, by roughly 15 kJ/mol in 100 K, and these rates give no reliable activation energy."}, "known_errors": "These calculations missed their check against measurements, in every method. On 31 measured rates of molecules in water, ωB97M-V's barriers are 13 kJ/mol (17%) off on average, which is over a hundredfold in rate. It orders 49 of 53 clearly different pairs of molecules' rates rightly, but its differences are about as far off as the measured ones are large. Against 19 etch rates of Si, Ge and their compounds, each taken as one site's barrier, it's 27 kJ/mol (30%) off, and orders only 16 of 21 clear pairs rightly, so it doesn't predict selectivities. Its 22 activation energies are 30 kJ/mol (51%) too low on average. No molecule tested an oxidation, fluoride's attack on Si, or any bond of Si or Ge but Si–O, and nothing tested HfO₂, ZrO₂, a low-k film or any III–V compound but AlN. In our own tests, three new searches in place of the one, with an earlier and less thorough way of following them up, moved 102 barriers by 4 kJ/mol (6%) on average, 13 of them by over 10, and by at most 26. Converging and vibrating the structures again in a triple-zeta basis on every atom moved 21 smaller cases' barriers by 1.2 kJ/mol (1.4%) on average, and by at most 4. The forces leave out the grid's response. Adding it, on a finer grid, moved 34 structures' free energies by 0.3 kJ/mol on average (0.4% of a typical barrier), and by at most 3.", "separate_reactants": {"about": "The zero of every level is the cluster alone at 1 mol/L, and the etchant together with its waters at 1 mol/L, each in the continuum.", "cluster": {"centre": "B5", "centre's_charge": 0.83, "centre's_neighbours": [{"atoms": "B5–N4", "group": "NH(B), which leaves", "length_ang": 1.435, "bond_order": 1.01, "charge": -0.87, "hydrogen_bonds_accepted": 0}, {"atoms": "B5–N6", "group": "NH₂", "length_ang": 1.424, "bond_order": 1.11, "charge": -0.86, "hydrogen_bonds_accepted": 0, "angle_from_the_leaving_atom": 121}, {"atoms": "B5–O7", "group": "OH", "length_ang": 1.396, "bond_order": 0.96, "charge": -0.75, "hydrogen_bonds_accepted": 0, "angle_from_the_leaving_atom": 118}], "highest_filled_eV": -9.038, "lowest_empty_eV": 0.592}, "etchant_with_its_waters": {"molecules": "F⁻ + 3 H₂O", "highest_filled_eV": -11.043, "imaginary_modes_counted_as_real_per_cm": ["44i"]}}, "mechanism": "associative: the centre takes a new group, and the bond breaks afterwards", "lowest_path_found": [{"point": "the reactants' complex", "molecules": "B₂H₈N₄O + F⁻ + 3 H₂O", "free_energy_at_25_C_kJ_per_mol": {"ωB97M-V": 32.6, "PBE0-D3(BJ)": 30.4, "r²SCAN-D4": 25.3, "LC-ωPBE-D3(BJ)": 37.9, "CCSD(T)": 35.6, "ωB97M-V in C-PCM": 31.6}, "energy_without_thermal_terms_by_ωB97M-V_kJ_per_mol": -42.0, "centre": "B5", "centre's_charge": 0.8, "centre's_neighbours": [{"atoms": "B5–N4", "group": "NH(B), which leaves", "length_ang": 1.432, "bond_order": 1.04, "charge": -0.85, "hydrogen_bonds_accepted": 0}, {"atoms": "B5–N6", "group": "NH₂", "length_ang": 1.441, "bond_order": 1.05, "charge": -0.85, "hydrogen_bonds_accepted": 1, "angle_from_the_leaving_atom": 121}, {"atoms": "B5–O7", "group": "OH", "length_ang": 1.387, "bond_order": 0.99, "charge": -0.74, "hydrogen_bonds_accepted": 1, "angle_from_the_leaving_atom": 120}]}, {"point": "saddle 1", "what": "Between the two ends of its descents, B5–F8 forms.", "unstable_mode_per_cm": "225i", "that_mode_mostly_changes": ["B5–F8"], "free_energy_at_25_C_kJ_per_mol": {"ωB97M-V": 79.6, "PBE0-D3(BJ)": 83.2, "r²SCAN-D4": 75.3, "LC-ωPBE-D3(BJ)": 85.3, "CCSD(T)": 85.5, "ωB97M-V in C-PCM": 88.5}, "energy_without_thermal_terms_by_ωB97M-V_kJ_per_mol": 11.1, "centre": "B5", "centre's_charge": 0.81, "centre's_neighbours": [{"atoms": "B5–N4", "group": "NH(B), which leaves", "length_ang": 1.465, "bond_order": 0.94, "charge": -0.85, "hydrogen_bonds_accepted": 0}, {"atoms": "B5–N6", "group": "NH₂", "length_ang": 1.489, "bond_order": 0.9, "charge": -0.86, "hydrogen_bonds_accepted": 1, "angle_from_the_leaving_atom": 120}, {"atoms": "B5–O7", "group": "OH", "length_ang": 1.422, "bond_order": 0.92, "charge": -0.77, "hydrogen_bonds_accepted": 0, "angle_from_the_leaving_atom": 113}, {"atoms": "B5–F8", "group": "F", "length_ang": 1.887, "bond_order": 0.31, "charge": -0.62, "hydrogen_bonds_accepted": 2, "angle_from_the_leaving_atom": 103}]}, {"point": "intermediate 1", "what": "an adduct", "molecules": "B₂H₈N₄OF⁻ + 3 H₂O", "free_energy_at_25_C_kJ_per_mol": {"ωB97M-V": 69.4, "PBE0-D3(BJ)": 68.6, "r²SCAN-D4": 63.3, "LC-ωPBE-D3(BJ)": 74.6, "CCSD(T)": 71.8, "ωB97M-V in C-PCM": 65.7}, "energy_without_thermal_terms_by_ωB97M-V_kJ_per_mol": -10.7, "centre": "B5", "centre's_charge": 0.85, "centre's_neighbours": [{"atoms": "B5–N4", "group": "NH(B), which leaves", "length_ang": 1.517, "bond_order": 0.81, "charge": -0.89, "hydrogen_bonds_accepted": 0}, {"atoms": "B5–N6", "group": "NH₂", "length_ang": 1.529, "bond_order": 0.84, "charge": -0.85, "hydrogen_bonds_accepted": 1, "angle_from_the_leaving_atom": 111}, {"atoms": "B5–O7", "group": "OH", "length_ang": 1.496, "bond_order": 0.75, "charge": -0.79, "hydrogen_bonds_accepted": 1, "angle_from_the_leaving_atom": 114}, {"atoms": "B5–F8", "group": "F", "length_ang": 1.49, "bond_order": 0.64, "charge": -0.56, "hydrogen_bonds_accepted": 0, "angle_from_the_leaving_atom": 108}]}, {"point": "saddle 2", "what": "Between the two ends of its descents, H22 moves from O9 to N4.", "unstable_mode_per_cm": "1086i", "that_mode_mostly_changes": ["N4–H22", "O9–H22"], "free_energy_at_25_C_kJ_per_mol": {"ωB97M-V": 90.0, "PBE0-D3(BJ)": 83.7, "r²SCAN-D4": 74.6, "LC-ωPBE-D3(BJ)": 91.3, "CCSD(T)": 94.3, "ωB97M-V in C-PCM": 88.4}, "energy_without_thermal_terms_by_ωB97M-V_kJ_per_mol": 22.8, "centre": "B5", "centre's_charge": 0.87, "centre's_neighbours": [{"atoms": "B5–N4", "group": "NH(B), which leaves", "length_ang": 1.575, "bond_order": 0.69, "charge": -0.82, "hydrogen_bonds_accepted": 1}, {"atoms": "B5–N6", "group": "NH₂", "length_ang": 1.531, "bond_order": 0.84, "charge": -0.87, "hydrogen_bonds_accepted": 1, "angle_from_the_leaving_atom": 109}, {"atoms": "B5–O7", "group": "OH", "length_ang": 1.454, "bond_order": 0.83, "charge": -0.82, "hydrogen_bonds_accepted": 0, "angle_from_the_leaving_atom": 113}, {"atoms": "B5–F8", "group": "F", "length_ang": 1.477, "bond_order": 0.66, "charge": -0.55, "hydrogen_bonds_accepted": 0, "angle_from_the_leaving_atom": 107}], "other_changing_bonds": [{"atoms": "N4–H22", "length_ang": 1.287, "bond_order": 0.41}, {"atoms": "O9–H22", "length_ang": 1.237, "bond_order": 0.42}]}, {"point": "intermediate 2", "what": "an adduct", "molecules": "B₂H₉N₄OF + OH⁻ + 2 H₂O", "free_energy_at_25_C_kJ_per_mol": {"ωB97M-V": 85.9, "PBE0-D3(BJ)": 82.8, "r²SCAN-D4": 75.5, "LC-ωPBE-D3(BJ)": 88.3, "CCSD(T)": 89.9, "ωB97M-V in C-PCM": 88.8}, "energy_without_thermal_terms_by_ωB97M-V_kJ_per_mol": 11.2, "centre": "B5", "centre's_charge": 0.88, "centre's_neighbours": [{"atoms": "B5–N4", "group": "NH₂(B), which leaves", "length_ang": 1.627, "bond_order": 0.6, "charge": -0.75, "hydrogen_bonds_accepted": 0}, {"atoms": "B5–N6", "group": "NH₂", "length_ang": 1.519, "bond_order": 0.85, "charge": -0.89, "hydrogen_bonds_accepted": 1, "angle_from_the_leaving_atom": 107}, {"atoms": "B5–O7", "group": "OH", "length_ang": 1.436, "bond_order": 0.87, "charge": -0.82, "hydrogen_bonds_accepted": 0, "angle_from_the_leaving_atom": 111}, {"atoms": "B5–F8", "group": "F", "length_ang": 1.456, "bond_order": 0.68, "charge": -0.53, "hydrogen_bonds_accepted": 0, "angle_from_the_leaving_atom": 104}]}, {"point": "saddle 3", "what": "Between the two ends of its descents, B5–N4 breaks.", "unstable_mode_per_cm": "268i", "that_mode_mostly_changes": ["N4–B5"], "free_energy_at_25_C_kJ_per_mol": {"ωB97M-V": 93.7, "PBE0-D3(BJ)": 93.8, "r²SCAN-D4": 82.9, "LC-ωPBE-D3(BJ)": 102.8, "CCSD(T)": 100.6, "ωB97M-V in C-PCM": 91.4}, "energy_without_thermal_terms_by_ωB97M-V_kJ_per_mol": 32.8, "centre": "B5", "centre's_charge": 0.92, "centre's_neighbours": [{"atoms": "B5–N4", "group": "NH₂(B), which leaves", "length_ang": 2.142, "bond_order": 0.23, "charge": -0.81, "hydrogen_bonds_accepted": 0}, {"atoms": "B5–N6", "group": "NH₂", "length_ang": 1.453, "bond_order": 1.0, "charge": -0.91, "hydrogen_bonds_accepted": 0, "angle_from_the_leaving_atom": 102}, {"atoms": "B5–O7", "group": "OH", "length_ang": 1.379, "bond_order": 0.99, "charge": -0.82, "hydrogen_bonds_accepted": 0, "angle_from_the_leaving_atom": 102}, {"atoms": "B5–F8", "group": "F", "length_ang": 1.399, "bond_order": 0.76, "charge": -0.49, "hydrogen_bonds_accepted": 0, "angle_from_the_leaving_atom": 96}]}, {"point": "the products' complex", "molecules": "BH₄NO₂F⁻ + BH₆N₃ + 2 H₂O", "free_energy_at_25_C_kJ_per_mol": {"ωB97M-V": 32.0, "PBE0-D3(BJ)": 31.4, "r²SCAN-D4": 24.6, "LC-ωPBE-D3(BJ)": 36.6, "CCSD(T)": 36.2, "ωB97M-V in C-PCM": 34.6}, "energy_without_thermal_terms_by_ωB97M-V_kJ_per_mol": -50.3, "centre": "B5", "centre's_charge": 0.91, "centre's_neighbours": [{"atoms": "B5–N4", "group": "NH₂(B), which leaves", "length_ang": 4.862, "bond_order": 0, "charge": -0.85, "hydrogen_bonds_accepted": 1}, {"atoms": "B5–N6", "group": "NH₂", "length_ang": 1.533, "bond_order": 0.8, "charge": -0.9, "hydrogen_bonds_accepted": 1}, {"atoms": "B5–O7", "group": "OH", "length_ang": 1.47, "bond_order": 0.78, "charge": -0.81, "hydrogen_bonds_accepted": 1}, {"atoms": "B5–F8", "group": "F", "length_ang": 1.476, "bond_order": 0.65, "charge": -0.56, "hydrogen_bonds_accepted": 0}, {"atoms": "B5–O10", "group": "OH", "length_ang": 1.467, "bond_order": 0.8, "charge": -0.84, "hydrogen_bonds_accepted": 0}]}], "barrier": {"at_25_C_kJ_per_mol": {"ωB97M-V": 93.7, "PBE0-D3(BJ)": 93.8, "r²SCAN-D4": 82.9, "LC-ωPBE-D3(BJ)": 102.8, "CCSD(T)": 100.6, "ωB97M-V in C-PCM": 91.4}, "range_over_the_methods_kJ_per_mol": 19.9, "that_range_as_percent_of_ωB97M-V's_barrier": 21, "by_ωB97M-V_it_runs": "from the separate reactants to saddle 3", "its_parts_by_ωB97M-V_kJ_per_mol": {"energy_in_a_vacuum": -17.4, "the_continuum": 50.2, "zero_point_energy": 3.7, "thermal_enthalpy": -3.1, "minus_T_times_entropy": 60.3}, "the_same_rise_by_the_structures'_B3LYP-D4_kJ_per_mol": 103.0}, "rates": [{"celsius": 25, "barrier_by_ωB97M-V_kJ_per_mol": 93.7, "log10_of_the_rate_per_second_with_1_mol_per_L_of_etchant": {"ωB97M-V": -3.6, "PBE0-D3(BJ)": -3.6, "r²SCAN-D4": -1.7, "LC-ωPBE-D3(BJ)": -5.2, "CCSD(T)": -4.8, "ωB97M-V in C-PCM": -3.2}, "log10_of_the_dilute_rate_constant_from_the_separate_reactants_by_ωB97M-V_L_per_mol_s": -3.6}, {"celsius": 80, "barrier_by_ωB97M-V_kJ_per_mol": 104.7, "log10_of_the_rate_per_second_with_1_mol_per_L_of_etchant": {"ωB97M-V": -2.6, "PBE0-D3(BJ)": -2.6, "r²SCAN-D4": -1.0, "LC-ωPBE-D3(BJ)": -4.0, "CCSD(T)": -3.6, "ωB97M-V in C-PCM": -2.3}}], "another_path": {"mechanism": "associative: the centre takes a new group, and the bond breaks afterwards", "points": ["the reactants' complex", "saddle 1", "intermediate 1", "saddle 2", "intermediate 2", {"point": "saddle 4", "what": "Between the two ends of its descents, H25 moves from O7 to O11.", "unstable_mode_per_cm": "904i", "that_mode_mostly_changes": ["O7–H25", "O11–H25"], "free_energy_at_25_C_kJ_per_mol": {"ωB97M-V": 92.8, "PBE0-D3(BJ)": 88.6, "r²SCAN-D4": 76.4, "LC-ωPBE-D3(BJ)": 94.0, "CCSD(T)": 99.6, "ωB97M-V in C-PCM": 99.3}, "energy_without_thermal_terms_by_ωB97M-V_kJ_per_mol": 24.0, "note": "By ωB97M-V, with the thermal terms, it lies under a neighbouring minimum, and so is no barrier from that side.", "centre": "B5", "centre's_charge": 0.85, "centre's_neighbours": [{"atoms": "B5–N4", "group": "NH₂(B), which leaves", "length_ang": 1.675, "bond_order": 0.54, "charge": -0.73, "hydrogen_bonds_accepted": 0}, {"atoms": "B5–N6", "group": "NH₂", "length_ang": 1.527, "bond_order": 0.84, "charge": -0.88, "hydrogen_bonds_accepted": 1, "angle_from_the_leaving_atom": 105}, {"atoms": "B5–O7", "group": "O", "length_ang": 1.402, "bond_order": 0.98, "charge": -0.87, "hydrogen_bonds_accepted": 2, "angle_from_the_leaving_atom": 111}, {"atoms": "B5–F8", "group": "F", "length_ang": 1.467, "bond_order": 0.67, "charge": -0.54, "hydrogen_bonds_accepted": 0, "angle_from_the_leaving_atom": 102}], "other_changing_bonds": [{"atoms": "O7–H25", "length_ang": 1.235, "bond_order": 0.4}, {"atoms": "O11–H25", "length_ang": 1.197, "bond_order": 0.45}]}, {"point": "intermediate 3", "what": "an adduct", "molecules": "B₂H₈N₄OF⁻ + 3 H₂O", "free_energy_at_25_C_kJ_per_mol": {"ωB97M-V": 95.4, "PBE0-D3(BJ)": 91.5, "r²SCAN-D4": 81.7, "LC-ωPBE-D3(BJ)": 97.3, "CCSD(T)": 99.6, "ωB97M-V in C-PCM": 102.5}, "energy_without_thermal_terms_by_ωB97M-V_kJ_per_mol": 22.6, "centre": "B5", "centre's_charge": 0.83, "centre's_neighbours": [{"atoms": "B5–N4", "group": "NH₂(B), which leaves", "length_ang": 1.707, "bond_order": 0.52, "charge": -0.72, "hydrogen_bonds_accepted": 0}, {"atoms": "B5–N6", "group": "NH₂", "length_ang": 1.526, "bond_order": 0.82, "charge": -0.87, "hydrogen_bonds_accepted": 1, "angle_from_the_leaving_atom": 109}, {"atoms": "B5–O7", "group": "O", "length_ang": 1.383, "bond_order": 1.06, "charge": -0.92, "hydrogen_bonds_accepted": 2, "angle_from_the_leaving_atom": 110}, {"atoms": "B5–F8", "group": "F", "length_ang": 1.481, "bond_order": 0.64, "charge": -0.56, "hydrogen_bonds_accepted": 0, "angle_from_the_leaving_atom": 99}]}, {"point": "saddle 5", "what": "Between the two ends of its descents, B5–N4 breaks.", "unstable_mode_per_cm": "238i", "that_mode_mostly_changes": ["N4–B5"], "free_energy_at_25_C_kJ_per_mol": {"ωB97M-V": 99.9, "PBE0-D3(BJ)": 97.4, "r²SCAN-D4": 87.4, "LC-ωPBE-D3(BJ)": 106.5, "CCSD(T)": 104.6, "ωB97M-V in C-PCM": 107.2}, "energy_without_thermal_terms_by_ωB97M-V_kJ_per_mol": 24.9, "centre": "B5", "centre's_charge": 0.86, "centre's_neighbours": [{"atoms": "B5–N4", "group": "NH₂(B), which leaves", "length_ang": 2.006, "bond_order": 0.31, "charge": -0.76, "hydrogen_bonds_accepted": 0}, {"atoms": "B5–N6", "group": "NH₂", "length_ang": 1.495, "bond_order": 0.86, "charge": -0.89, "hydrogen_bonds_accepted": 1, "angle_from_the_leaving_atom": 105}, {"atoms": "B5–O7", "group": "O", "length_ang": 1.353, "bond_order": 1.16, "charge": -0.93, "hydrogen_bonds_accepted": 2, "angle_from_the_leaving_atom": 106}, {"atoms": "B5–F8", "group": "F", "length_ang": 1.441, "bond_order": 0.69, "charge": -0.53, "hydrogen_bonds_accepted": 0, "angle_from_the_leaving_atom": 94}]}, "the products' complex"], "barrier_at_25_C_kJ_per_mol": {"ωB97M-V": 99.9, "PBE0-D3(BJ)": 97.4, "r²SCAN-D4": 87.4, "LC-ωPBE-D3(BJ)": 106.5, "CCSD(T)": 104.6, "ωB97M-V in C-PCM": 107.2}}, "net_reaction": {"about": "That bond's reaction with the neutral reagent, between separate molecules in the continuum with no explicit water, each at 1 mol/L but for water, which is pure. Against eight measured equilibria, ωB97M-V's net reactions are 28 kJ/mol (109%) too favourable for the four in which HF replaces a borate's OH, and 6 (47%) off on average for the rest. Against the NBS tables (Wagman et al., J. Phys. Chem. Ref. Data 11, Suppl. 2, 1982), ωB97M-V in SMD hydrates a lone HF 14 kJ/mol (43%) too weakly, and a water 4 kJ/mol (16%) too strongly, which by itself makes the side with HF too high.", "smiles": "F + NB(N)NB(N)O >> NB(N)N + NB(O)F", "free_energy_at_25_C_kJ_per_mol": {"ωB97M-V": -59.9, "PBE0-D3(BJ)": -57.5, "r²SCAN-D4": -63.3, "LC-ωPBE-D3(BJ)": -59.2, "CCSD(T)": -55.7, "ωB97M-V in C-PCM": -60.5}, "energy_without_thermal_terms_by_ωB97M-V_kJ_per_mol": -44.8}, "starts_in_the_search": 8350, "series": ["B–NHB(NH₂)₂, with NH₂ or OH on the centre, in which what changes is the number of OH groups on the centre", "B(NH₂)(OH)–NHB(NH₂)₂ with each etchant"], "structures_ang": {"the separate cluster": ["N -0.621 2.007 1.460", "B 0.115 0.943 0.843", "N 1.485 0.731 1.188", "N -0.560 0.101 -0.131", "B -0.110 -1.018 -0.909", "N -0.981 -1.689 -1.814", "O 1.213 -1.440 -0.762", "H -0.220 2.628 2.155", "H -1.597 2.195 1.262", "H 1.975 1.302 1.867", "H 2.040 -0.010 0.778", "H -1.534 0.349 -0.290", "H -0.694 -2.483 -2.375", "H -1.949 -1.419 -1.951", "H 1.436 -2.196 -1.322"], "the reactants' complex": ["N -0.370 2.125 1.896", "B -1.599 1.663 1.335", "N -2.842 1.980 1.973", "N -1.622 0.873 0.114", "B -0.568 0.423 -0.745", "N -0.853 -0.409 -1.887", "O 0.746 0.749 -0.443", "F 2.453 -2.632 -0.379", "O -0.098 -3.093 -0.879", "O 2.542 -0.615 -1.957", "O 1.826 -1.012 1.605", "H 0.528 1.915 1.478", "H -0.325 2.669 2.750", "H -2.904 2.521 2.829", "H -3.741 1.677 1.616", "H -2.554 0.602 -0.190", "H -1.807 -0.484 -2.230", "H -0.175 -0.478 -2.640", "H 1.406 0.333 -1.054", "H -0.412 -2.217 -1.192", "H 0.866 -2.951 -0.691", "H 3.437 -0.244 -1.935", "H 2.573 -1.426 -1.362", "H 1.400 -0.304 1.085", "H 2.094 -1.665 0.906"], "saddle 1": ["N 0.434 -2.071 -0.642", "B 1.124 -1.471 0.491", "N 1.844 -2.332 1.380", "N 1.046 -0.063 0.759", "B 0.215 1.019 0.225", "N -0.355 0.901 -1.145", "O 0.668 2.311 0.611", "F -1.352 0.904 1.270", "O -2.178 -1.542 0.589", "O -2.946 2.825 0.522", "O 1.776 0.572 -2.873", "H 0.656 -3.038 -0.867", "H 0.326 -1.528 -1.494", "H 2.252 -2.011 2.251", "H 1.958 -3.326 1.218", "H 1.541 0.219 1.603", "H -0.884 1.728 -1.421", "H -0.976 0.103 -1.271", "H 0.097 3.014 0.270", "H -1.931 -0.628 0.874", "H -1.363 -1.855 0.134", "H -3.034 3.412 1.287", "H -2.340 2.096 0.829", "H 2.423 0.069 -2.358", "H 0.998 0.694 -2.244"], "intermediate 1": ["N 0.568 1.779 -2.005", "B -0.092 0.498 -1.761", "N 0.098 -0.561 -2.715", "N -0.821 0.286 -0.555", "B -1.163 -1.043 0.091", "N -1.895 -0.831 1.416", "O 0.021 -1.911 0.382", "F -1.990 -1.831 -0.866", "O 2.826 1.330 -0.242", "O -0.444 0.800 3.004", "O 1.775 -0.331 1.754", "H 0.196 2.600 -1.532", "H 0.843 2.011 -2.957", "H -0.438 -1.419 -2.660", "H 0.514 -0.400 -3.626", "H -0.814 1.070 0.091", "H -2.793 -0.365 1.269", "H -2.108 -1.719 1.875", "H 0.488 -2.102 -0.444", "H 2.085 1.491 -0.877", "H 2.434 0.762 0.462", "H -0.579 0.520 3.922", "H -1.020 0.163 2.441", "H 1.113 0.159 2.294", "H 1.197 -0.955 1.241"], "saddle 2": ["N -1.392 2.616 -1.243", "B -0.531 1.483 -1.230", "N 0.563 1.370 -2.130", "N -0.733 0.427 -0.206", "B -0.703 -1.085 -0.646", "N -1.231 -1.949 0.502", "O 0.608 -1.510 -1.108", "F -1.582 -1.207 -1.827", "O 1.038 0.775 1.557", "O 2.791 -0.972 0.683", "O 0.000 -1.390 2.908", "H -1.283 3.391 -1.889", "H -2.170 2.725 -0.601", "H 1.105 0.515 -2.188", "H 0.744 2.039 -2.870", "H -1.602 0.604 0.306", "H -2.216 -1.761 0.701", "H -1.179 -2.940 0.256", "H 1.309 -1.394 -0.439", "H 1.237 1.720 1.629", "H 2.200 -0.253 1.068", "H 0.174 0.624 0.685", "H 2.875 -1.629 1.390", "H -0.449 -1.658 2.045", "H 0.426 -0.544 2.648"], "intermediate 2": ["N -1.578 2.396 -1.497", "B -0.512 1.515 -1.207", "N 0.739 1.564 -1.861", "N -0.703 0.483 -0.120", "B -0.809 -1.066 -0.610", "N -1.390 -1.868 0.541", "O 0.455 -1.554 -1.086", "F -1.701 -1.022 -1.761", "O 1.375 0.589 1.732", "O 2.622 -1.374 0.692", "O -0.150 -1.223 2.970", "H -1.527 3.110 -2.217", "H -2.468 2.367 -1.012", "H 1.471 0.884 -1.687", "H 0.944 2.212 -2.613", "H -1.549 0.698 0.416", "H -2.371 -1.640 0.723", "H -1.359 -2.869 0.340", "H 1.172 -1.538 -0.416", "H 1.835 1.375 2.057", "H 2.211 -0.532 1.127", "H 0.092 0.558 0.575", "H 3.353 -1.051 0.145", "H -0.604 -1.516 2.128", "H 0.451 -0.498 2.641"], "saddle 3": ["N 1.006 -1.868 -0.298", "B -0.215 -1.893 0.436", "N -0.528 -2.972 1.315", "N -1.156 -0.774 0.312", "B -0.791 0.835 1.677", "N -1.791 1.812 1.281", "O 0.558 1.058 1.496", "F -1.109 0.119 2.836", "O -0.918 1.097 -2.192", "O 1.097 2.029 -0.829", "O 2.704 0.384 -2.046", "H 1.729 -2.567 -0.170", "H 1.306 -1.080 -0.865", "H 0.106 -3.742 1.498", "H -1.381 -3.006 1.862", "H -2.127 -1.004 0.514", "H -1.613 2.332 0.425", "H -2.766 1.526 1.322", "H 0.778 1.509 0.608", "H -0.526 0.670 -2.966", "H -1.114 -0.260 -0.572", "H -0.132 1.506 -1.692", "H 1.285 2.973 -0.919", "H 2.125 1.063 -1.561", "H 3.472 0.253 -1.471"], "the products' complex": ["N 0.252 2.006 0.799", "B 1.235 1.064 1.288", "N 2.498 0.949 0.640", "N 0.886 0.168 2.370", "B -0.869 -0.179 -2.151", "N 0.347 -0.904 -1.566", "O -1.503 0.702 -1.160", "F -0.472 0.643 -3.312", "O -2.755 -0.976 0.627", "O -1.854 -1.120 -2.696", "O -0.185 -2.089 0.834", "H 0.566 2.781 0.221", "H -0.500 2.295 1.421", "H 2.771 1.527 -0.146", "H 3.194 0.259 0.903", "H 1.634 -0.293 2.883", "H 0.778 -1.518 -2.260", "H 1.081 -0.259 -1.265", "H -0.854 1.113 -0.548", "H 0.176 -1.389 1.426", "H -1.935 -1.489 0.813", "H -2.195 -1.686 -1.989", "H -2.421 -0.312 -0.025", "H 0.119 0.420 2.987", "H 0.007 -1.713 -0.092"], "saddle 4": ["N -1.777 1.022 0.794", "B -0.623 1.619 0.242", "N -0.146 2.901 0.588", "N 0.137 0.836 -0.809", "B 1.265 -0.276 -0.265", "N 1.805 -0.933 -1.533", "O 0.694 -1.159 0.663", "F 2.268 0.589 0.365", "O 0.350 -0.268 3.097", "O -0.541 -2.050 -2.538", "O -1.514 -1.957 0.033", "H -2.317 1.459 1.533", "H -1.996 0.040 0.632", "H 0.677 3.318 0.168", "H -0.574 3.472 1.309", "H 0.619 1.470 -1.453", "H 2.442 -1.697 -1.299", "H 2.326 -0.295 -2.138", "H -0.364 0.380 3.003", "H 0.499 -0.595 2.149", "H 0.352 -1.670 -2.284", "H -0.998 -2.091 -1.660", "H -1.649 -2.824 0.440", "H -0.518 0.301 -1.389", "H -0.418 -1.594 0.351"], "intermediate 3": ["N -2.539 -1.204 0.203", "B -1.721 -0.633 1.202", "N -2.200 0.211 2.231", "N -0.244 -0.945 1.169", "B 0.724 0.080 0.206", "N 0.736 1.479 0.815", "O 0.331 -0.018 -1.116", "F 2.050 -0.517 0.485", "O 1.993 0.934 -2.795", "O 2.586 2.800 -0.743", "O -0.526 -2.273 -1.960", "H -3.529 -0.999 0.119", "H -2.142 -1.722 -0.577", "H -1.599 0.611 2.943", "H -3.169 0.501 2.300", "H -0.084 -1.889 0.806", "H 0.948 1.497 1.814", "H -0.158 1.957 0.698", "H 0.155 -0.932 2.112", "H 2.685 0.265 -2.907", "H 1.327 0.525 -2.107", "H 1.924 2.364 -0.118", "H 2.516 2.232 -1.541", "H 0.083 -2.950 -1.632", "H -0.148 -1.376 -1.607"], "saddle 5": ["N -1.948 -0.580 2.220", "B -1.602 -1.233 1.011", "N -2.559 -1.433 -0.035", "N -0.200 -1.646 0.793", "B 1.040 -0.269 0.024", "N 0.898 0.917 0.924", "O 0.735 -0.190 -1.291", "F 2.232 -0.999 0.376", "O 2.300 1.342 -2.674", "O 2.774 2.656 -0.203", "O -1.606 0.913 -1.677", "H -2.878 -0.224 2.410", "H -1.262 -0.337 2.927", "H -3.551 -1.289 0.135", "H -2.385 -2.101 -0.780", "H -0.092 -2.416 0.132", "H 1.036 0.725 1.916", "H 0.005 1.397 0.821", "H 0.282 -1.902 1.655", "H 3.035 0.792 -2.981", "H 1.699 0.711 -2.136", "H 2.121 2.068 0.278", "H 2.738 2.300 -1.117", "H -0.673 0.534 -1.553", "H -2.139 0.265 -1.178"]}, "run_times": ["search by a learned potential (OrbMol-v2) plus a model of solvation (25 atoms): 897 s on 32 vCPUs (AMD EPYC).", "convergence of saddles, with the descents to their ends, by B3LYP-D4 in C-PCM water, in PySCF, 5 runs (25 atoms): 338 to 755 s each on 8 vCPUs (AMD EPYC, Intel Xeon).", "relaxation of the lowest candidates by B3LYP-D4 in C-PCM water, in PySCF, 7 runs (25 atoms): 38 to 542 s each on 8 vCPUs (AMD EPYC, Intel Xeon).", "vibrations by B3LYP-D4 in C-PCM water, in PySCF, 10 runs (25 atoms): 447 to 757 s each on 16 vCPUs (AMD EPYC, Intel Xeon).", "search by a learned potential (OrbMol-v2) plus a model of solvation, 2 runs (10 to 15 atoms): 162 to 170 s each on 16 vCPUs (AMD EPYC, Intel Xeon).", "relaxation of the lowest candidates by B3LYP-D4 in C-PCM water, in PySCF, 5 runs (2 to 15 atoms): 12 to 149 s each on 4 vCPUs (AMD EPYC, Intel Xeon).", "vibrations by B3LYP-D4 in C-PCM water, in PySCF, 5 runs (2 to 15 atoms): 7 to 301 s each on 4 vCPUs (AMD EPYC, Intel Xeon).", "search by a learned potential (OrbMol-v2) plus a model of solvation, 3 runs (2 to 10 atoms): 11 to 273 s each on 4 vCPUs (AMD EPYC).", "def2-TZVPD single points in PySCF, in four functionals in SMD water, and in ωB97M-V also in C-PCM and a vacuum, 15 runs (2 to 25 atoms): 11 to 982 s each on 4 vCPUs (AMD EPYC, Intel Xeon)."]}